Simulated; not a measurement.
{"formula": "NdCoSi2", "space_group": "Cmcm", "property": "a calculation that gave no result", "of": {"calculation": "a search for hops in a learned potential", "settings": {"ion": "Si", "by": "vacancy"}}, "method": {"name": "a search for hops in a learned potential, for the crystal as relaxed in r²SCAN", "program": "UPET 0.3.1, and our DFT code"}, "notes": ["The remaining notes are on the crystal's structure and ground state.", "Nd is calculated as trivalent, with its 4f electrons held in the core, so their moment and levels are left out. Its PAW file is pslibrary's, regenerated with an added f projector that was set by agreement with VASP."], "structure": {"cell": {"a": 4.154, "b": 16.311, "c": 4.044}, "sites": [["Nd", "4c", 0, 0.1079, 0.25], ["Co", "4c", 0, 0.3183, 0.25], ["Si", "4c", 0, 0.4559, 0.25], ["Si", "4c", 0, 0.75, 0.25]], "relaxed_in": "r²SCAN", "starting_structure": "a calculated one from the Materials Project"}, "ground_state": {"method": "r²SCAN", "program": "our DFT code", "energy_above_hull_meV_per_atom": 0, "magnetic_order_without_4f_moments": "none"}, "notes_on_the_results": {"notes": ["No barrier is given for Si by vacancies in all three directions, since the lowest path that was found between Si's own sites needs a hop of 3.95 Å, while Co's lie 2.25 Å from them, so that a cycle of jumps through those, which isn't tried, may be lower. So DFT had no sound path to calculate. The search ran in the learned potential PET-OMat, in a supercell of 72 atoms that repeats every 10.3 Å, with the crystal's lattice held. The vacancy and its saddles were then relaxed again in a cell of 288 atoms (17.4 Å), whose energies are given. In PET-OMat the perfect supercell is slightly unstable: relaxed from small random shifts, its atoms end up to 0.20 Å from their sites, and its energy falls by 0.5 meV per atom, or 0.04 eV in all. The hops are those of the distorted supercell, with one of each kind standing for the rest. The vacancy is lowest at Si1. It is 0.21 eV higher at Si2. Energies are counted from the vacancy's lowest form. The vacancy's lowest hops are one from Si1 to Si1, of 2.48 Å in the bc plane, with its saddle at 1.54 eV; one from Si2 to Si2, of 2.90 Å along ⟨101⟩, at 2.12 eV; one from Si1 to Si2, of 3.95 Å in the ab plane, at 2.87 eV; one from Si1 to Si2, of 3.92 Å in the bc plane, at 2.96 eV; one from Si1 to Si1, of 4.04 Å along c, at 3.42 eV. Of 11 candidate hops, 5 were followed to a saddle. The search dropped 3 of the 11 beforehand, for lying over about 5 eV halfway or for sliding to another resting place. As the potential relaxes them, without DFT, the hops that it followed to a saddle cross the crystal in all three directions at 2.87 eV, which fails a check and may be far off. That figure doesn't count as a value. Every barrier, place, length and energy here, but the perfect crystal's, comes from structures that the learned potential relaxed and DFT didn't. In the supercell the potential has 1.51 eV for the saddle that limits its own easiest path, and on the same structures, with no atom moved, a second potential, MACE-MPA-0, has 1.37 eV."]}, "run_times": {"this_calculation": ["The learned potential PET-OMat, relaxations and nudged elastic bands for a vacancy's hops, then single points of the smaller cell in MACE-MPA-0 (71 atoms, at least 5 paths, minima and saddles relaxed again with 287 atoms): 5.1 min on 16 vCPUs (AMD EPYC)."]}}